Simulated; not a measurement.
{"formula": "MgTe", "space_group": "P6_3/mmc", "property": "infrared spectrum", "method": {"name": "r²SCAN+rVV10, from the harmonic vibrations at Γ and the Born charges, with the response to a field in r²SCAN", "program": "dft", "known_error": "In our tests of r²SCAN on 200 measured infrared and Raman lines of 41 crystals, half of the frequencies were within 1.6% and nine in ten within 7%, soft ones worst, but no intensity was compared with a measurement."}, "notes": ["The lines are at their harmonic, transverse frequencies. Stability away from Γ wasn't calculated. Intensities are areas, averaged over directions and for a mole of the formula as it's written. A relative one has the largest as 100, and is null where symmetry forbids the line. Brackets give the direction of the field that is absorbed. Only the main shares of the kinetic energy are given. A line with no motion named may still stretch bonds.", "The values leave out spin–orbit coupling.", "The remaining notes are on the crystal's structure and ground state.", "The gap in r²SCAN+rVV10 is typically 20 to 30% too narrow, by our tests.", "With spin–orbit coupling a gap in r²SCAN+rVV10 is usually too narrow, so it needn't be nearer the real one than the gap without."], "caution": "The crystal's structure or ground state is in some doubt; see the notes after the results.", "structure": {"cell": {"a": 4.192, "c": 6.837}, "sites": [["Mg", "2a", 0, 0, 0], ["Te", "2c", "1/3", "2/3", 0.25]], "relaxed_in": "r²SCAN+rVV10", "starting_structure": "a calculated one from the Open Quantum Materials Database"}, "values": {"infrared_active_lines": 2, "strongest_line_cm-1": 182, "its_intensity_km_per_mol": 609, "total_intensity_km_per_mol": 928, "highest_polar_longitudinal_frequency_cm-1": 269, "lines": [{"frequency_cm-1": 95, "symmetry": "E2g", "relative_intensity": null, "raman_active": true, "kinetic_energy": "Te 100%"}, {"frequency_cm-1": 126, "symmetry": "B1g", "relative_intensity": null, "raman_active": false, "kinetic_energy": "Te 100%"}, {"frequency_cm-1": 146, "symmetry": "E2u", "relative_intensity": null, "raman_active": false, "kinetic_energy": "Mg 100%", "motion": "stretches Mg–Te"}, {"frequency_cm-1": 160, "symmetry": "A2u (∥ c)", "relative_intensity": 52, "raman_active": false, "kinetic_energy": "Mg 84%, Te 16%", "motion": "stretches Mg–Te"}, {"frequency_cm-1": 182, "symmetry": "E1u (⊥ c)", "relative_intensity": 100, "raman_active": false, "kinetic_energy": "Mg 84%, Te 16%", "motion": "stretches Mg–Te"}, {"frequency_cm-1": 311, "symmetry": "B2u", "relative_intensity": null, "raman_active": false, "kinetic_energy": "Mg 100%", "motion": "stretches Mg–Te"}]}, "measured": ["Measured on MgTe (phase not stated): zone-centre LO phonon 292 cm⁻¹ (300 K, Raman spectroscopy)."], "ground_state": {"method": "r²SCAN+rVV10", "program": "dft", "energy_above_hull_meV_per_atom": 23, "magnetic_order": "none"}, "notes_on_the_results": {"notes": ["By symmetry, the optical modes are E2g, seen in Raman spectra alone; A2u + E1u, seen in infrared spectra alone; and B1g + B2u + E2u, seen in neither.", "The Born charges, as means over directions and each element's atoms, are 2.55 for Mg and −2.55 for Te.", "The remaining notes are on the crystal's structure and ground state.", "The crystal lies 23 meV per atom above another structure of this formula, a measured one (COD 1538744) in space group P6_3mc."]}, "run_times": {"this_property": ["r²SCAN+rVV10 finite-difference Γ-point phonons with their ground state (4 atoms, 196 k-points): 46 s on 4 vCPUs (AMD EPYC).", "r²SCAN DFPT permittivity and Born charges with their ground state (4 atoms, 196 k-points, 256-point k-mesh for the field's response in a reduced basis): 53 s on 4 vCPUs (AMD EPYC).", "Together these used 6.6 vCPU-minutes."]}}